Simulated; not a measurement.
{"formula": "Li6Mn2O5F2", "space_group": "P1", "property": "orbital make-up of the electronic states", "method": {"name": "r²SCAN+U (U = 1.7 eV on Mn), with Löwdin's projections of the states", "program": "our DFT code", "known_error": "In our tests on eleven compounds of Cr to Ni, VASP's U, which acts on other orbitals than our DFT code's, gave the d states 1 to 9 points more of the valence edge, in one made the lowest empty state another band's, and moved the d states' centre up by up to 0.4 eV and the anion's p down by up to 0.6 in the five where those were compared, while another choice of orbitals often changes a share by 10 to 60% of itself."}, "notes": ["Our DFT code projects the states on free atoms' orbitals, made orthogonal by Löwdin's method, and our own script averages over energy, so counts and shares are approximate.", "A shell's centre is the mean energy of the middle 80% of its filled states, over all its element's atoms, and its marks are the means around their 10% and 90% points. Its count includes its share of the bonds, so a formally empty shell has one too.", "What a shell has below the lowest energy that is counted, as in the 2s bands of N, O and F, is left out, so its count can be short.", "Energies are from the valence-band top, and states are counted down to −12 eV. A shell may have gaps between its marks, so its centre is a mean and needn't be a level. Weight in a distant band can pull a mark far out, and the centre too.", "The U lowers the filled states of the shell that it acts on and raises the empty ones, so these figures depend on its size.", "The shares of the highest filled and the lowest empty state are means over any states that are degenerate with them. Those within 0.3 eV can differ, since a flatter band nearby can outweigh that state.", "The rest of the states lies in shells that aren't named, such as most elements' outer s, or in no orbital, as between the atoms. Most metals' empty p shells aren't projected on, so their neighbours' counts and shares take in part of that weight.", "The remaining notes are on the crystal's structure and ground state.", "In our tests on oxides, the gap in r²SCAN with a U missed measured ones by 0.5 eV on average, and was about as often too wide as too narrow.", "r²SCAN+U can choose the wrong magnetic order, or give one to a crystal that really has none."], "caution": "The crystal's structure or ground state is in some doubt; see the notes after the results.", "values": {"filled_shells": {"Mn 3d": {"electrons_per_atom": 4.9, "centre_eV": -3.65, "lower_mark_eV": -5.9, "upper_mark_eV": -1.2}, "O 2p": {"electrons_per_atom": 5.3, "centre_eV": -2.81, "lower_mark_eV": -5.1, "upper_mark_eV": -1.2}, "F 2p": {"electrons_per_atom": 5.8, "centre_eV": -6.0, "lower_mark_eV": -6.7, "upper_mark_eV": -4.1}}, "shares_within_0.3_eV_of_the_valence_band_top_percent": {"O 2p": 53, "Mn 3d": 39, "F 2p": 3, "the rest": 5}, "shares_within_0.3_eV_of_the_conduction_band_bottom_percent": {"Mn 3d": 57, "O 2p": 35, "the rest": 8}, "shares_of_the_highest_filled_state_percent": {"O 2p": 59, "Mn 3d": 35, "F 2p": 3, "the rest": 3}, "shares_of_the_lowest_empty_state_percent": {"Mn 3d": 57, "O 2p": 33, "the rest": 10}}, "structure": {"cell": {"a": 5.718, "b": 5.715, "c": 9.758, "alpha": 92.75, "beta": 97.09, "gamma": 117.73}, "sites": [["Li", "1a", 0, 0, 0], ["Li", "1a", -0.0179, 0.7121, 0.512], ["Li", "1a", 0.1413, 0.5526, 0.7309], ["Li", "1a", 0.1845, 0.3444, 0.2227], ["Li", "1a", 0.4044, 0.6788, 0.5367], ["Li", "1a", 0.4271, 0.1592, 0.5083], ["Li", "1a", 0.4647, 0.9825, 0.0129], ["Li", "1a", 0.5096, 0.5051, 0.0315], ["Li", "1a", 0.6677, 0.5303, 0.7078], ["Li", "1a", 0.6996, 0.1076, 0.7229], ["Li", "1a", 0.7312, 0.3412, 0.2246], ["Li", "1a", 0.7424, 0.8981, 0.2194], ["Mn", "1a", 0.1892, 0.0706, 0.7543], ["Mn", "1a", 0.2339, 0.8618, 0.2503], ["Mn", "1a", 0.9273, 0.1874, 0.4837], ["Mn", "1a", 0.9859, 0.4806, 0.9899], ["O", "1a", 0.0716, 0.0114, 0.3674], ["O", "1a", 0.0436, 0.2565, 0.8569], ["O", "1a", 0.1077, 0.7945, 0.8788], ["O", "1a", 0.2632, 0.3338, 0.6178], ["O", "1a", 0.3189, 0.8946, 0.6452], ["O", "1a", 0.3629, 0.6883, 0.1318], ["O", "1a", 0.5914, 0.0554, 0.357], ["O", "1a", 0.8094, 0.3736, 0.5937], ["O", "1a", 0.8478, 0.1865, 0.093], ["O", "1a", 0.8921, 0.6792, 0.1257], ["F", "1a", 0.1217, 0.5347, 0.3757], ["F", "1a", 0.3675, 0.2051, 0.1238], ["F", "1a", 0.5808, 0.3533, 0.8688], ["F", "1a", 0.7672, 0.8358, 0.6126]], "relaxed_in": "r²SCAN+U (U = 1.7 eV on Mn)", "starting_structure": "a calculated one from the Materials Project"}, "ground_state": {"method": "r²SCAN+U", "program": "our DFT code", "energy_above_hull_meV_per_atom": 85, "magnetic_order": "ferrimagnetic"}, "notes_on_the_results": {"notes": ["The remaining notes are on the crystal's structure and ground state.", "Its opposed Mn moments are equal, as in an antiferromagnet, and it counts as ferrimagnetic only because no symmetry relates their sites.", "The electrons with a U may settle in several states, and this is the lowest that a search found in this cell."]}, "run_times": {"this_property": ["Our DFT code, r²SCAN+U single point with density of states (30 atoms, 75 k-points, 726-point k-mesh for the density of states, spin-polarised): 7.3 min on 16 vCPUs (AMD EPYC)."]}}